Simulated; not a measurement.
{"formula": "La2CoP", "space_group": "Amm2", "property": "relaxed structure and formation energy", "method": {"name": "r²SCAN", "program": "dft", "known_error": "On magnetic metals in our tests, it missed measured formation enthalpies by 0.08 eV per atom and volumes by 2% on average. Its competing phases and elements may have used any of our builds. Put on one zero, their energies agreed within 0.13 meV per atom in nine of ten, but about one magnetic run in fifty ended in another state."}, "notes": ["A learned potential took the relaxation's first steps, and DFT finished it. No distortion of lower symmetry was looked for, except any that an order of spins or orbitals brings, so the crystal may be unstable against one.", "The hull is built from a list of measured and predicted phases of these elements, in the same method. Most of those were relaxed by a learned potential and then loosely by DFT, which in a few left the potential's cell as it was.", "In our tests the cohesive energies of 22 transition metals missed by 0.4 eV per atom on average, and a compound carries its elements' errors in proportion.", "The states at the Fermi level are averaged over about 0.1 eV.", "A label such as La1 counts that element's sites, in the structure's order.", "The formation energy is relative to double hcp La, ferromagnetic fcc Co (lower in r²SCAN than its usual form) and black P (measured enthalpies usually start from red P or else from white P, which lies higher).", "Our list of phases has no other structure of this formula, so none was compared.", "r²SCAN puts the magnetic metals Cr, Fe and Co too low in energy beside many of their compounds, so one that has been made can seem unstable, most of all where that element is among its competing phases. In our tests, the formation energies of CoSb, Co₂P, Zr₂Co, HfCo₂, FeGe, FeSi and Cr₃Si lay about 0.1 to 0.2 eV per atom above measured ones, but those of Pt's alloys with Cr or Fe (CrPt₃, FePt, FePt₃ and Fe₃Pt) lay about as far below.", "r²SCAN can give a metal moments that are too large, or that the real one lacks, and can choose the wrong order."], "values": {"formation_energy_eV_per_atom": -0.794, "energy_above_hull_meV_per_atom": 154, "cohesive_energy_eV_per_atom": 4.79, "band_gap_eV": 0.0, "states_at_fermi_level_per_eV_per_atom": 0.47, "unenhanced_sommerfeld_coefficient_mJ_per_K2_per_mol_of_atoms": 1.11, "density_g_per_cm3": 6.31, "volume_Å3_per_atom": 24.2, "magnetic_order": "ferrimagnetic", "kind_of_order_is_decided_in_this_method": true, "net_moment_μB_per_formula_unit": 0.24, "dimensions_of_bonding": 3, "is_polar": true, "nearest_neighbours_Å": {"Co–P": 2.51, "La–P": 3.04, "La–Co": 3.05}, "neighbours": {"La1": "4 P at 3.04 Å, 3 Co (2 at 3.07 and 1 at 3.38 Å) and 6 La (2 at 3.71 and 4 at 3.88 Å)", "La2": "4 Co at 3.05 Å, 3 P (2 at 3.10 and 1 at 3.34 Å) and 6 La (2 at 3.71 and 4 at 3.88 Å)", "Co": "2 P at 2.51 Å (110° apart) and 7 La (4 at 3.05, 2 at 3.07 and 1 at 3.38 Å)", "P": "2 Co at 2.51 Å (110° apart) and 7 La (4 at 3.04, 2 at 3.10 and 1 at 3.34 Å)"}, "lowest_mixture_of_other_formulas": [{"formula": "La6P5", "space_group": "C2/m", "share_of_atoms": 0.55, "formation_energy_eV_per_atom": -1.673, "structure_is_from": "Alexandria"}, {"formula": "LaCo", "space_group": "P6_3/mmc", "share_of_atoms": 0.35, "formation_energy_eV_per_atom": -0.07, "structure_is_from": "our own calculations"}, {"formula": "LaCo3", "space_group": "R-3m", "share_of_atoms": 0.1, "formation_energy_eV_per_atom": -0.036, "structure_is_from": "Alexandria"}], "energy_above_that_mixture_meV_per_atom": 154}, "structure": {"cell": {"a": 4.1, "b": 4.193, "c": 11.263}, "sites": [["La", "2a", 0, 0, 0], ["La", "2b", 0.5, 0, 0.2749], ["Co", "2a", 0, 0, 0.6996], ["P", "2b", 0.5, 0, 0.5717]], "relaxed_in": "r²SCAN", "before_relaxation": {"source": "a calculated one from the Alexandria database", "space_group": "Amm2", "cell": {"a": 4.14, "b": 4.12, "c": 10.835}, "sites": [["La", "2a", 0, 0, 0], ["La", "2b", 0.5, 0, 0.2778], ["Co", "2a", 0, 0, 0.6881], ["P", "2b", 0.5, 0, 0.5757]]}}, "notes_on_the_results": {"notes": ["Through its 4 P, La1 shares edges with 6 La, and corners with 12 La (La–P–La 75 to 149°). Through its 3 P, La2 shares edges with 2 La, and corners with 14 La (La–P–La 75 to 138°). That count leaves out Co."]}, "run_times": {"relaxation_and_ground_state": ["The learned potential PET-OMat, first guess at the structure, which DFT may not use (4 atoms): 9 s on 4 vCPUs (AMD EPYC).", "r²SCAN single point, 11 runs: from 9 s (4 atoms, 420 k-points, light settings) to 51 s (8 atoms, 288 k-points, spin-polarised, light settings) on 4 vCPUs, summing to 4.7 min.", "r²SCAN single point, 5 runs (spin-polarised): from 9 s (8 atoms, 200 k-points, light settings) to 2.6 min (16 atoms, 576 k-points) on 16 vCPUs (AMD EPYC), summing to 4.1 min.", "r²SCAN relaxation, 5 runs (spin-polarised): from 19 s (4 atoms, 400 k-points, 8 steps) to 76 s (16 atoms, 96 k-points, 5 steps) on 16 vCPUs, summing to 3.4 min.", "r²SCAN single point with band energies (4 atoms, 2,304 k-points, bands at 347 k-points, spin-polarised): 31 s on 16 vCPUs (AMD EPYC).", "Together these used 2.4 vCPU-hours."]}}